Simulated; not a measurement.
{"formula": "V3SeI3Br4", "space_group": "P1", "property": "magnetic ground state among collinear orders", "method": {"name": "r²SCAN+U+rVV10 (U = 1 eV on V)", "program": "dft", "known_error": "On oxides and halides with a U in our tests, it told rightly whether a magnet has a net moment or is an antiferromagnet in 158 of 184, missed measured ordered moments by 0.3 μB on average, and gave an order to 10 of 11 that really have none. Its competing phases and elements may have used any of our builds. Put on one zero, their energies agreed within 0.13 meV per atom in nine of ten, but about one magnetic run in fifty ended in another state."}, "notes": ["The moments are spins alone, and a site's is that within a sphere whose radius is about 0.4 of its atom's shortest bond.", "A label such as V3 counts that element's sites, in the structure's order.", "The values with spin–orbit coupling rest on a further run, with no atom moved and the spins started along c. All the others leave it out.", "In our tests on five chlorides and bromides, the gap in r²SCAN with a U was up to 1.5 eV too narrow.", "With spin–orbit coupling a gap in r²SCAN+U+rVV10 is usually too narrow, so it needn't be nearer the real one than the gap without.", "With a U, an order of the d orbitals can distort a crystal far more than it really does."], "caution": "Some of these results are doubtful; see the notes after them.", "values": {"magnetic_order": "ferromagnetic", "kind_of_order_is_decided_in_this_method": true, "net_moment_μB_per_formula_unit": 6.0, "magnetisation_T": 0.22, "site_moments_μB": {"V3": 1.95, "V2": 1.92, "V1": 1.94, "Se": -0.11, "I2": -0.1, "I1": -0.08, "I3": -0.09, "Br4": -0.05, "Br3": -0.03, "Br2": -0.05}, "with_spin_orbit": {"sizes_of_spin_moments_μB": {"V": 1.94}, "net_spin_moment_μB_per_formula_unit": 6.02}, "without_it_on_the_same_k_points": {"sizes_of_spin_moments_μB": {"V": 1.94}, "net_spin_moment_μB_per_formula_unit": 6.0}, "list_of_orders_from_another_structure_or_filling": [{"order": "parallel spins", "energy_meV_per_magnetic_atom": 0}, {"order": "spins opposed in none of the V–V pairs at 3.32 Å, none at 4.12 Å and 1/3 at 6.46 Å", "energy_meV_per_magnetic_atom": 2.3}, {"order": "spins opposed in none of the V–V pairs at 3.32 Å, 2/3 at 4.12 Å and 4/9 at 6.46 Å", "energy_meV_per_magnetic_atom": 29}, {"order": "spins opposed in none of the V–V pairs at 3.32 Å, 2/3 at 4.12 Å and 7/9 at 6.46 Å", "energy_meV_per_magnetic_atom": 34}]}, "structure": {"cell": {"a": 6.319, "b": 7.522, "c": 7.617, "alpha": 60.67, "beta": 89.56, "gamma": 89.44}, "sites": [["V", "1a", 0, 0, 0], ["V", "1a", 0.0011, 0.4642, 0.995], ["V", "1a", 0.9978, 0.9872, 0.4786], ["Se", "1a", 0.7713, 0.1423, 0.1621], ["I", "1a", 0.7474, 0.1512, 0.6548], ["I", "1a", 0.7507, 0.6497, 0.1526], ["I", "1a", 0.7535, 0.6447, 0.6575], ["Br", "1a", 0.2228, 0.8131, 0.8268], ["Br", "1a", 0.2271, 0.3082, 0.3132], ["Br", "1a", 0.2334, 0.8283, 0.3204], ["Br", "1a", 0.2405, 0.3084, 0.835]], "relaxed_in": "r²SCAN+U+rVV10 (U = 1 eV on V)", "starting_structure": "a calculated one, made by putting other elements into a structure from the Materials Project or the Crystallography Open Database and relaxing it with the learned potential PET-OMat"}, "ground_state": {"method": "r²SCAN+U+rVV10", "program": "dft", "energy_above_hull_meV_per_atom": 70}, "notes_on_the_results": {"notes": ["By their coarse meshes of k-points, the list's energies can be several meV off.", "The runs in the list of orders had another structure, spin state or filling of the orbitals than the ground state, so their energies don't measure the coupling of its spins.", "The crystal's relaxation began in space group P3m1 with 11 atoms in the primitive cell, and didn't keep that symmetry.", "This is the lowest state found from 15 collinear starts. The list's distances and energies, per V, are from rougher runs with fewer k-points, on the structure to which parallel spins first relaxed. With the two compared states relaxed and with the full k-points, the best other state (spins opposed in 2/3 of the pairs at 3.32 Å, 2/3 at 4.12 Å and 2/9 at 6.46 Å) lies 16.2 meV per V higher. The list leaves out further states, from +48 up.", "Parallel spins gain 60 meV per V by a distortion that changes the crystal's symmetry, to which an opposed order led.", "Another order, which lay 2.3 meV per V above parallel spins in the rougher runs, has no final run on this state's structure. So their lead may be smaller.", "The electrons with a U may settle in several states, and this is the lowest that a search found in this cell. The orbitals with a U have less symmetry than the starting structure, and the atoms were free to follow."]}}